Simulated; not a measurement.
{"formula": "Nd3ReO7", "space_group": "Cmcm", "property": "electric field gradients and quadrupole couplings", "method": {"name": "r²SCAN", "program": "our DFT code", "known_error": "In our tests on 74 crystals, none a known magnet or with a U, 83 quadrupole couplings lay typically 10% from the measured ones, but small ones can be far off, and in four salts with nearly degenerate d orbitals Fe's Mössbauer splittings were mostly 1.6 to 3 times too large."}, "notes": ["The gradients are for atoms at rest. Vzz is the tensor's principal value of largest size. A coupling is the size of eQVzz/h, for the isotope's tabulated quadrupole moment Q (Stone, IAEA, INDC(NDS)-0833, 2021). A site's number counts its element's sites in the structure's order. The gradients are calculated with harder PAW data than usual, which can change the gradients at elements other than Re by about a tenth.", "Spin–orbit coupling is left out, which can move the gradients at and beside Re. In our tests it moved some heavy elements' by next to nothing, and Bi's in Bi₂Se₃ by over half.", "The gradients are those of the magnetic state, whose order, uneven filling of the orbitals or slight distortion can give a site a gradient or an asymmetry that the structure's symmetry forbids. Where it makes a site's atoms differ, the largest is given. An NQR line leaves out the hyperfine field of that order, which would split it.", "Any hyperfine field from the 4f moments of Nd is left out.", "The remaining notes are on the crystal's structure and ground state.", "Nd is calculated as trivalent, with its 4f electrons held in the core, so their moment and levels are left out. Its PAW file is pslibrary's, regenerated with an added f projector that was set by agreement with VASP.", "r²SCAN can choose the wrong magnetic order, or give one to a crystal that really has none."], "caution": "Some of these results are doubtful; see the notes after them.", "values": {"sites": {"Nd1": {"Vzz_1e21_V_per_m2": null}, "Nd2": {"Vzz_1e21_V_per_m2": null}, "Re": {"Vzz_1e21_V_per_m2": -17.4, "asymmetry": 0.25, "Vzz_axis": "at 77° to its shortest bond (to O)", "isotope": "187Re", "quadrupole_coupling_size_MHz": 816, "highest_NQR_line_MHz": 242}, "O1": {"Vzz_1e21_V_per_m2": 6.54, "asymmetry": 0.35, "isotope": "17O", "quadrupole_coupling_size_MHz": 4.05, "highest_NQR_line_MHz": 1.19}, "O2": {"Vzz_1e21_V_per_m2": 1.51, "asymmetry": 0.94, "isotope": "17O", "quadrupole_coupling_size_MHz": 0.933, "highest_NQR_line_MHz": 0.249}, "O3": {"Vzz_1e21_V_per_m2": -3.78, "asymmetry": 0.56, "isotope": "17O", "quadrupole_coupling_size_MHz": 2.34, "highest_NQR_line_MHz": 0.667}}}, "structure": {"cell": {"a": 10.906, "b": 7.416, "c": 7.639}, "sites": [["Nd", "4a", 0, 0, 0], ["Nd", "8g", 0.221, 0.3059, 0.25], ["Re", "4b", 0, 0.5, 0], ["O", "4c", 0, 0.4222, 0.25], ["O", "8g", 0.1309, 0.0249, 0.25], ["O", "16h", 0.1253, 0.3154, 0.5383]], "relaxed_in": "r²SCAN", "starting_structure": "a measured one from the Crystallography Open Database"}, "ground_state": {"method": "r²SCAN", "program": "our DFT code", "energy_above_hull_meV_per_atom": 40, "magnetic_order_without_4f_moments": "antiferromagnetic"}, "notes_on_the_results": {"notes": ["In 10²¹ V/m², Vzz comes out as +25.0 (asymmetry 0.94) at Nd1 and −21.5 (asymmetry 0.72) at Nd2. That isn't given as a value, since the 4f electrons are frozen as a round shell, which leaves out their own gradient.", "By Löwdin's projections, Re's d orbitals hold 4.79 electrons, and dxy + dx²−y² − (dxz + dyz)/2 − dz² is −0.43, with z along the axis of Vzz. These counts move charge from anions to cations, so they compare only between sites with like neighbours, and to about 0.03 electron. A positive imbalance makes Vzz more positive, but uneven p orbitals, which aren't counted, often outweigh it.", "Where the asymmetry is near 1, Vzz's sign and axis say little.", "The remaining notes are on the crystal's structure and ground state.", "Without a U, the gap in r²SCAN of a compound with moments on an open d shell can be several times too narrow.", "The ground state leaves out spin–orbit coupling, which is strong on Re, and can change or remove the moments, and with them the order and any gap."]}, "run_times": {"this_property": ["Our DFT code, r²SCAN single point with electric field gradients (22 atoms, 128 k-points, spin-polarised, 800 eV cutoff): 58 s on 16 vCPUs (AMD EPYC).", "Our DFT code, r²SCAN single point (22 atoms, 128 k-points, spin-polarised): 39 s on 16 vCPUs (AMD EPYC).", "Together these used 26 vCPU-minutes."]}}